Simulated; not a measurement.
{"title": "Ni dissolved in RuTi", "series": ["Guests in RuTi, on the Ru site", "Guests in RuTi, on the Ti site", "Ni in intermetallic compounds, on a host atom's site"], "method": "Plane-wave PAW DFT in our DFT code, in a neutral periodic cell of the ideal crystal, of fixed size, at 0 K, with no zero-point energy or spin–orbit coupling. The learned potential PET-OMat-S 1.0 proposed starting structures, and gives none of the values. r²SCAN relaxed them with quicker settings: a 2×2×2 k-mesh, a smearing of 0.2 eV, coarser grids, larger cores for a host's late metals, and plane waves that fade out around 390 eV. r²SCAN's energies are single points at those structures, on a 5×5×5 mesh (interpolated from a coarser one) with that cutoff at 510 eV and a search for lower electronic and magnetic states, and are extrapolated from a smearing of 0.1 eV to none. PBEsol, RPBE and optB86b-vdW gave single points on the coarse mesh, with spin only where r²SCAN has moments and with those structures stretched to each one's own lattice, and take r²SCAN's correction for the mesh.", "definitions": "A solution energy is that of putting one guest atom in the crystal, and is positive where that costs energy. The guest comes from face-centred cubic Ni, whose atoms' moments, in μB, are 0.7 in r²SCAN, 0.6 in PBEsol, 0.7 in RPBE and 0.6 in optB86b-vdW. A removed host atom goes to a reservoir at either of two limits. Each is where the host meets that pure element (hexagonal close-packed Ru; hexagonal close-packed Ti) or, if that comes first, where the other element's vacancies cost nothing. Each method has its own limits, which are named as in r²SCAN. These are outer bounds, which ignore antisites, the host's other compounds and any that the guest would form. A relaxation volume is by how much the defect would swell a free crystal, from the cell's pressure. The strain energy is roughly what that swelling would take off the solution energy, and hasn't been taken off. A route's highest saddle includes the making of any vacancy, and so is its activation energy in equilibrium, along its easiest direction. Routes and sites that aren't listed aren't compared, and may be lower.", "known_errors": "These solution energies haven't been checked against measurements. In compounds, activation energies were on average 51% off the measured ones, and 9 of 10 were too high. That misses our mark for the values. In tests, a final mesh 1.6 times as dense moved 9 solution energies by 0.03 eV on average (0.9% of their size, and 0.06 eV at most). Cells of twice the size moved 15 solution energies by 0.05 eV on average (1.4% of their size, and 0.19 eV at most). VASP in our DFT code's place moved 9 solution energies by 0.01 eV on average (0.3% of their size, and 0.03 eV at most).", "doubts": ["Some of these results are doubtful; see the notes after them."], "host": {"name": "RuTi", "structure": "CsCl type", "space_group": "Pm-3m (221)", "r²SCAN lattice constants, Å": [3.066, 3.066, 3.066], "r²SCAN bulk modulus, GPa": 229, "supercell": "108 sites, at least 13.01 Å from their images", "formation energy, eV per atom": {"r²SCAN": -0.85, "PBEsol": -0.75, "RPBE": -0.74, "optB86b-vdW": -0.76}, "r²SCAN mean Bader charges, e": {"Ru": -1.45, "Ti": 1.45}, "r²SCAN chemical potentials, in eV from the pure elements'": {"Ru-rich": {"Ru": 0.0, "Ti": -1.7}, "Ti-rich": {"Ru": -1.7, "Ti": 0.0}}}, "sites": {"on the Ru site": {"solution energy, eV": {"against pure Ru": {"r²SCAN": 1.18, "PBEsol": 1.06, "RPBE": 1.04, "optB86b-vdW": 1.06}, "Ru-rich": {"r²SCAN": 1.18, "PBEsol": 1.06, "RPBE": 1.04, "optB86b-vdW": 1.06}, "Ti-rich": {"r²SCAN": -0.52, "PBEsol": -0.45, "RPBE": -0.44, "optB86b-vdW": -0.47}}, "agreement": "r²SCAN, PBEsol, RPBE and optB86b-vdW put its value against pure Ru from 1.04 to 1.18 eV, a spread of 12% of r²SCAN's value.", "in r²SCAN": {"guest's nearest atoms' distances, Å": {"Ti": [2.65, 2.65, 2.65, 2.65, 2.65, 2.65, 2.65, 2.65], "Ru": [3.05, 3.05, 3.05, 3.05, 3.05, 3.05]}, "guest's Bader charge, e": -0.91, "guest's Bader volume, Å³": 15.5, "guest's moment, μB": 0.85, "relaxation volume, Å³": -1.4, "those distances in the perfect crystal, Å": {"Ti": [2.66, 2.66, 2.66, 2.66, 2.66, 2.66, 2.66, 2.66], "Ru": [3.07, 3.07, 3.07, 3.07, 3.07, 3.07]}, "guest's distance from the site, Å": 0.0, "largest move of a host atom, Å": 0.02, "strain energy of the fixed cell, eV": 0.0, "atoms around the guest (x y z from it, Å)": "Ti -1.53 -1.53 -1.53; Ti -1.53 1.53 -1.53; Ti -1.53 -1.53 1.53; Ti 1.53 1.53 -1.53; Ti 1.53 -1.53 1.53; Ti -1.53 1.53 1.53; Ti 1.53 -1.53 -1.53; Ti 1.53 1.53 1.53; Ru 0.00 0.00 -3.05; Ru 0.00 0.00 3.05; Ru -3.05 0.00 0.00; Ru 0.00 -3.05 0.00; Ru 3.05 0.00 0.00; Ru 0.00 3.05 0.00"}}, "on the Ti site": {"solution energy, eV": {"against pure Ti": {"r²SCAN": 2.26, "PBEsol": 2.21, "RPBE": 2.09, "optB86b-vdW": 2.09}, "Ru-rich": {"r²SCAN": 0.56, "PBEsol": 0.7, "RPBE": 0.61, "optB86b-vdW": 0.56}, "Ti-rich": {"r²SCAN": 2.26, "PBEsol": 2.21, "RPBE": 2.09, "optB86b-vdW": 2.09}}, "agreement": "r²SCAN, PBEsol, RPBE and optB86b-vdW put its value against pure Ti from 2.09 to 2.26 eV, a spread of 8% of r²SCAN's value.", "in r²SCAN": {"guest's nearest atoms' distances, Å": {"Ru": [2.68, 2.68, 2.68, 2.68, 2.68, 2.68, 2.68, 2.69], "Ti": [2.98, 2.98, 2.98, 2.98, 2.98, 2.98]}, "guest's Bader charge, e": 0.0, "guest's Bader volume, Å³": 12.0, "guest's moment, μB": 1.16, "relaxation volume, Å³": -3.4, "those distances in the perfect crystal, Å": {"Ru": [2.66, 2.66, 2.66, 2.66, 2.66, 2.66, 2.66, 2.66], "Ti": [3.07, 3.07, 3.07, 3.07, 3.07, 3.07]}, "guest's distance from the site, Å": 0.0, "largest move of a host atom, Å": 0.09, "strain energy of the fixed cell, eV": 0.01, "atoms around the guest (x y z from it, Å)": "Ru -1.54 -1.54 1.56; Ru 1.56 -1.54 -1.54; Ru -1.54 1.56 -1.54; Ru -1.55 -1.55 -1.55; Ru -1.55 1.55 1.55; Ru 1.55 1.55 -1.55; Ru 1.55 -1.55 1.55; Ru 1.55 1.55 1.55; Ti -2.98 0.00 0.00; Ti 0.00 -2.98 0.00; Ti 0.00 0.00 -2.98; Ti 2.98 0.01 0.01; Ti 0.01 2.98 0.01; Ti 0.01 0.01 2.98"}}}, "compared": {"Ru-rich": {"lowest of these sites": {"r²SCAN": "Ti site", "PBEsol": "Ti site", "RPBE": "Ti site", "optB86b-vdW": "Ti site"}, "each route's highest saddle over the guest on its lowest site, eV": {"by Ru vacancies": {"r²SCAN": 7.58, "PBEsol": 6.96, "RPBE": 6.59, "optB86b-vdW": 6.94}, "by Ti vacancies": {"r²SCAN": 5.0, "PBEsol": 5.06, "RPBE": 4.51, "optB86b-vdW": 4.76}}, "lowest of these routes": {"r²SCAN": "by Ti vacancies", "PBEsol": "by Ti vacancies", "RPBE": "by Ti vacancies", "optB86b-vdW": "by Ti vacancies"}}, "Ti-rich": {"lowest of these sites": {"r²SCAN": "Ru site", "PBEsol": "Ru site", "RPBE": "Ru site", "optB86b-vdW": "Ru site"}, "each route's highest saddle over the guest on its lowest site, eV": {"by Ru vacancies": {"r²SCAN": 5.26, "PBEsol": 5.09, "RPBE": 4.68, "optB86b-vdW": 4.91}, "by Ti vacancies": {"r²SCAN": 9.47, "PBEsol": 9.22, "RPBE": 8.52, "optB86b-vdW": 8.85}}, "lowest of these routes": {"r²SCAN": "by Ru vacancies", "PBEsol": "by Ru vacancies", "RPBE": "by Ru vacancies", "optB86b-vdW": "by Ru vacancies"}}}, "notes_on_the_results": {"doubts": ["The route by Ru vacancies has doubts, which its own record lists.", "The route by Ti vacancies has doubts, which its own record lists."]}, "run_times": ["r²SCAN relaxation of the perfect supercell, in our DFT code (108 atoms): 68 s on 16 vCPUs (AMD EPYC).", "r²SCAN single points at the full cutoff, on the fine mesh with a search for lower electronic states, and on the coarse mesh, in our DFT code (108 atoms): 688 s on 32 vCPUs (AMD EPYC).", "single points in PBEsol, RPBE, optB86b-vdW, in our DFT code, 3 runs (108 atoms): 341 to 6,098 s each on 8 vCPUs (Intel Xeon).", "relaxations of a reference crystal or molecule in each functional, in our DFT code, 8 runs (1 to 2 atoms): 7 to 21 s each on 8 vCPUs (AMD EPYC).", "a search for single sites' forms with the learned potential PET-OMat-S 1.0, which only proposes structures, 2 runs (108 atoms): 34 to 38 s each on 4 vCPUs (Intel Xeon).", "r²SCAN relaxations of one site, in our DFT code, 2 runs (108 atoms): 463 to 533 s each on 8 vCPUs (AMD EPYC, Intel Xeon).", "r²SCAN single points at the full cutoff, on the fine mesh with a search for lower electronic states, and on the coarse mesh, in our DFT code, 2 runs (108 atoms): 2,289 to 9,261 s each on 16 vCPUs (Intel Xeon)."]}